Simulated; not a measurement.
{"formula": "KBH4", "space_group": "P4_2/nmc", "property": "point defect", "of": {"defect": "K vacancy"}, "method": {"name": "r²SCAN supercell at one k-point, searched from several starting structures in PBEsol, corrected for its size, and set against HSE06's band edges", "program": "VASP 6.6.1, with our DFT code for the band edges and the permittivity, and pydefect 0.10.1 for the correction"}, "notes": ["Charges from +3 to −1 were calculated, in a supercell of 96 atoms whose images lie 11.4 Å apart. There, at one mean-value k-point, away from Γ, VASP relaxed 14 defect structures with PBEsol, and then, with r²SCAN, the best at each charge that the defect held. A relaxation stops, often at its first step in the second functional, once it is predicted to gain under 4 meV more in the first or 8 meV in the second, and that gain is counted. One that runs out of steps may have up to 50 meV left. The size correction (after Kumagai and Oba) uses a static permittivity of 4.2 to 4.6 by axis.", "The remaining notes are on the crystal's structure and ground state.", "The gap in r²SCAN is typically 20 to 30% too narrow, by our tests."], "caution": "Some of these results are doubtful; see the notes after them.", "structure": {"origin_choice": 2, "cell": {"a": 4.676, "c": 6.555}, "sites": [["K", "2a", 0.75, 0.25, 0.75], ["B", "2b", 0.75, 0.25, 0.25], ["H", "8g", 0.25, 0.5362, 0.6423]], "relaxed_in": "r²SCAN", "starting_structure": "a measured one, of the deuterated compound, from the Crystallography Open Database"}, "values": {"host_band_gap_eV": 7.4, "stable_charges": [3, 1, -1], "transition_levels": [{"charges": "+3/+1", "above_valence_band_eV": 1.57, "below_conduction_band_eV": 5.83}, {"charges": "+1/-1", "above_valence_band_eV": 2.82, "below_conduction_band_eV": 4.58}], "formation_energy_with_fermi_level_at_valence_band_top_eV": {"+3": -1.69, "+1": 1.45, "-1": 7.08}, "formation_energy_with_fermi_level_in_mid_gap_eV": 3.38, "growth_for_these_energies": {"chemical_potentials_from_elements_at_0_K_eV": {"K": 0.0}, "in_equilibrium_with": ["elemental K", "solid KB₃H from our own calculations"]}}, "ground_state": {"method": "r²SCAN", "program": "our DFT code", "energy_above_hull_meV_per_atom": 0, "magnetic_order": "none"}, "notes_on_the_results": {"notes": ["Aligned by the mean electrostatic potential, HSE06's valence-band top lies 0.56 eV below r²SCAN's, and its conduction-band bottom 0.30 eV above r²SCAN's, whose gap is 6.54 eV with the supercell's settings. Unless it is said below, a deep level stays put while those edges move, so its depth changes by that edge's shift.", "The level (+3/+1) takes more than one electron at once (negative U), and there the charge +2 lies 1.15 eV higher. The level (+1/−1) takes more than one electron at once (negative U), and there the charge 0 lies 0.14 eV higher with its hole self-trapped (and its self-interaction taken out).", "At a charge of −1, its 12 nearest H (at first 2.76 to 2.79 Å away) move about 0.1 Å outwards, and its 6 nearest B (at first 3.28 to 3.31 Å away) move about 0.1 Å outwards. At a charge of +1, one H atom nearby moves 2.9 Å, into the empty site, and then has 1 H at 0.89 Å, while 5 other H atoms move 1.6 to 2.7 Å towards the site. At a charge of +3, one H atom nearby moves 2.7 Å, and then has 1 B at 1.19 Å, while 9 other H atoms move 1.5 to 2.7 Å, and two H have formed a bond of 0.87 Å.", "By these energies the crystal can't form from H₂ at 1000 K and 1 bar (−0.71 eV for H), so the growth that needs the least of that gas is taken, whether or not it is the best.", "The following capture's numbers are only for information, and aren't settled, since one of its two states is never stable. At a charge of 0 the defect can capture an electron from the conduction-band bottom, which frees 4.73 eV. The atoms then move, by 4.5 amu^½ Å in mass-weighted distance, and give 2.67 eV to phonons, so the emission peaks at 2.06 eV. Of that relaxation, 0.44 eV is the correction for the cell's size, mostly for the ions' polarisation beyond it. The motion and its forces are only those within the cell. By the forces that set off that motion, the phonons' mean energy is 104 meV, and so the Huang–Rhys factor is 26. That makes the band 1.24 eV wide at half its height in the cold, and 1.26 eV at 300 K. The two states' parabolas cross 0.40 eV up, which is the classical barrier to capture without light. Any error in HSE06's gap passes into these energies. This capture is at the level (0/−1), 2.67 eV above the valence-band top and 4.73 eV below the conduction-band bottom. That isn't among the levels above, since the state at a charge of 0 misses being stable by 0.14 eV where it comes nearest. In that state the hole traps itself. 50% of its orbital is on one B, with 38% in all on two H nearby. The B's 4 bonds to H, of 1.22 Å, change by between −0.04 and +0.04 Å. The B moves 0.27 Å relative to those neighbours.", "Where this defect's charge is +3, +2 or +1, an atom has left its site, or a carrier lies some way off, so the defect has no clear centre. The size correction's point charge is then put at whichever of several places, among the defect's parts, makes the correction largest. One point charge describes so extended a defect only roughly, so those energies and their levels are less sure.", "With the Fermi level at the valence-band top, the formation energy is 1.03 eV at a charge of +2 and 4.41 eV at 0. By these runs those charges are never stable.", "With the Fermi level less than 0.56 eV above the valence-band top, or less than 0.32 eV below the conduction-band bottom, its energy is below zero, so it would form until it had pushed the Fermi level back.", "The size correction reaches 3.2 eV, so the energy at a charge of +3 is less sure. By this method, the last hole at a charge of +3 is bound hardly more deeply, if at all, than one that traps itself in the perfect crystal, which gains 1.51 eV with its self-interaction avoided. So it may belong or pass to the host, and that charge may not be stable. Only the nearest neighbours are listed, so longer bonds may be left out. HSE06 often makes so wide a gap too narrow, by a few tenths of an eV or, in the widest, by over 2 eV, so levels may lie further from one edge or both than is given, and one just inside the true gap may be missed. The edges' error also passes into the formation energies of charged states, and of those with a shallow or localised carrier."], "on_the_method": {"known_error": "This sort of defect wasn't checked systematically, but donors' levels deeper than 0.1 eV were 0.4 eV from measured ones on average, and anion vacancies' 0.6 eV; formation energies were 0.5 eV off for Schottky and Frenkel pairs, nearly all in halides, and a like calculation of neutral oxygen vacancies was 0.8 eV off."}}, "run_times": {"this_property": ["Our DFT code, r²SCAN single point (12 atoms, 64 k-points): 6 s on 4 vCPUs (AMD EPYC).", "Our DFT code, HSE06 single point with band energies (12 atoms, 32 k-points, bands at 2 k-points): 12 s on 16 vCPUs (AMD EPYC).", "Our DFT code, r²SCAN single point with band energies (12 atoms, 180 k-points, bands at 4 k-points): 8 s on 4 vCPUs (AMD EPYC).", "Our DFT code, r²SCAN DFPT Γ-point phonons, permittivity and Born charges with their ground state (12 atoms, 64 k-points, further k-points of its own for the field's response): 12 s on 16 vCPUs (AMD EPYC).", "pydefect, finite-size charge corrections, 25 runs: 2 to 4 s each on 4 vCPUs, summing to 67 s.", "Its runs, timed or not, include those on the perfect crystal, and any on an element, but not those behind its hull of competing phases."]}}